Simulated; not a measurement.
{"formula": "LaNbO4", "space_group": "C2/c", "property": "the electronic and static permittivities, Born charges and optical vibrations at Γ", "method": {"name": "the dielectric response, starting from the crystal as relaxed in r²SCAN", "program": "our DFT code", "run_in": "r²SCAN", "as_run": ["Our DFT code calculated the response to a field and the vibrations at Γ by perturbation theory in r²SCAN, for the relaxed crystal."], "by_quantity": ["birefringence: r²SCAN, of the electrons alone, at long wavelengths; in size", "refractive index: r²SCAN, of the electrons alone, at long wavelengths"], "in_general": "Perturbation theory gives the electronic permittivity and, except in most magnets, the Born charges. Where it can't take the ground state's functional, another stands in. Harmonic vibrations give the ions' part. Against measurements, r²SCAN's electronic permittivity was typically 5% off (HSE06's 2%), at worst 31% high or 66% low, and the top frequency 3%. Across 120 crystals, r²SCAN's static permittivity was typically 4% off below 20, and 21% above. Our DFT code gives the electrons' response and force constants. A repeat uses VASP. Our own scripts take slopes where runs give only forces or Berry phases, impose symmetry and sum rules, find the modes, and apply Gonze and Lee's formulas."}, "notes": ["Our DFT code calculated the response to a field and the vibrations at Γ by perturbation theory in r²SCAN, for the relaxed crystal."], "structure": {"cell": {"a": 7.401, "b": 11.563, "c": 5.241, "beta": 131.53}, "sites": [["La", "4e", 0, 0.1287, 0.25], ["Nb", "4e", 0, 0.6069, 0.25], ["O", "8f", 0.1497, 0.2949, 0.6602], ["O", "8f", 0.2386, 0.4665, 0.179]], "relaxed_in": "r²SCAN", "starting_structure": "a measured one from the Crystallography Open Database"}, "values": {"electronic_permittivity": 4.41, "static_permittivity": 23.7, "refractive_index": 2.1, "birefringence": 0.092, "lowest_optical_vibration_at_Γ_in_cm⁻¹": 92, "highest_vibration_at_Γ_without_the_longitudinal_shift_in_cm⁻¹": 803, "highest_vibration_at_Γ_with_the_longitudinal_shift_in_cm⁻¹": 827}, "notes_on_the_results": {"notes": ["Electronic permittivity ε∞, with the ions held: 4.24 along b, and from 4.37 to 4.62 in the plane of a and c, with a mean of 4.41. Well below the gap and above the vibrations, the mean gives a refractive index of 2.100, and the birefringence is 0.092.", "Born charges in e, as means over directions: La +4.58, Nb +5.29 (principal values +4.77, +5.00 and +6.11), O1 −2.45 (principal values −4.23, −1.95 and −1.18), O2 −2.49 (principal values −3.90, −1.87 and −1.68).", "Static permittivity, with the ions free and the cell held: 13.9 along b, and from 15.8 to 41.3 in the plane of a and c, with a mean of 23.7. Of the 19.3 that the ions add to the mean, 9.76 comes from the vibration at 92 cm⁻¹ (kinetic energy 86% O) and 1.60 from that at 159 cm⁻¹ (79% O and 19% La). The polar vibrations' mean frequency, weighted by what each adds and taken over inverse squares, is 119 cm⁻¹.", "Optical vibrations at Γ, without the longitudinal shift, run from 92 to 803 cm⁻¹, and number 33. The lowest one's kinetic energy is 86% O, and the highest one's 97% O. With the field that a long polar wave brings, the highest frequency in any direction is 827 cm⁻¹, and that vibration's kinetic energy is 81% O and 19% Nb."]}, "run_times": {"this_calculation": ["Our DFT code, r²SCAN DFPT Γ-point phonons, permittivity and Born charges with their ground state (12 atoms, 60 k-points, 60-point k-mesh for the density and further k-points of its own for the field's response): 13 s on 16 vCPUs (AMD EPYC).", "Our DFT code, r²SCAN DFPT Γ-point phonons with their ground state (12 atoms, 224 k-points): 48 s on 16 vCPUs (Intel Xeon).", "Together these used 16 vCPU-minutes."]}}